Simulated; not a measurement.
{"formula": "NpTi4S8", "space_group": "R-3m", "property": "relaxed structure and formation energy", "method": {"name": "r²SCAN", "program": "dft", "known_error": "On compounds of Pa to Cm in our tests, with or without rVV10, it missed over 50 measured formation enthalpies by 0.07 to 0.08 eV per atom and 147 volumes by 2.2% on average."}, "notes": ["A learned potential took the relaxation's first steps, and DFT finished it. No distortion of lower symmetry was looked for, except any that an order of spins or orbitals brings, so the crystal may be unstable against one.", "The values with spin–orbit coupling rest on a further run, with no atom moved and the spins started along c. All the others leave it out. With Pa to Cm we haven't tested the coupling's effect on the formation energy against measurement, and it can differ much between functionals and between programs.", "The hull is built from a list of measured and predicted phases of these elements, in the same method. Most of those were relaxed by a learned potential and then loosely by DFT, which in a few left the potential's cell as it was.", "In our tests the cohesive energies of 22 transition metals missed by 0.4 eV per atom on average, and a compound carries its elements' errors in proportion.", "In our tests the cohesive energies of Th to Cm missed by up to 1 eV per atom.", "The states at the Fermi level are averaged over about 0.1 eV.", "A label such as Ti1 counts that element's sites, in the structure's order.", "Our list of phases has no other structure of this formula, so none was compared.", "A partly filled 5f shell has several states in r²SCAN, and a calculation can end in one that is up to 0.1 eV per atom above the lowest, with another gap and another ranking of the magnetic orders.", "The moments on neptunium are the spins alone, without the orbital moment, which opposes the spin and is usually as large or larger. The real moments on neptunium, and their order, may be quite different, or they may vanish.", "Neptunium has no stable isotope, so this crystal is radioactive.", "r²SCAN puts the filled 5f levels of neptunium too high and the empty ones too low, which can close a gap.", "Without a U, r²SCAN can turn an insulating sulfide or selenide with moments into a metal, as r²SCAN did GaV₄S₈ in our tests, though most such metals had no gap in HSE06 either.", "r²SCAN can give a metal moments that are too large, or that the real one lacks, and can choose the wrong order."], "caution": "Some of these results are doubtful; see the notes after them.", "values": {"formation_energy_eV_per_atom": -1.705, "energy_above_hull_meV_per_atom": 7, "cohesive_energy_eV_per_atom": 5.3, "band_gap_eV": 0.0, "states_at_fermi_level_per_eV_per_atom": 0.41, "unenhanced_sommerfeld_coefficient_mJ_per_K2_per_mol_of_atoms": 0.96, "density_g_per_cm3": 4.21, "volume_Å3_per_atom": 20.79, "magnetic_order": "antiferromagnetic", "kind_of_order_is_decided_in_this_method": true, "net_moment_μB_per_formula_unit": 0.0, "formation_energy_with_spin_orbit_eV_per_atom": -1.705, "band_gap_with_spin_orbit_eV": 0.0, "states_at_fermi_level_with_spin_orbit_per_eV_per_atom": 0.4, "dimensions_of_bonding": 3, "is_polar": false, "nearest_neighbours_Å": {"Ti–S": 2.43, "Np–S": 2.73}, "neighbours": {"Np": "6 S at 2.73 Å [NpS₆ octahedron, angles 81 to 99°]", "Ti1": "6 S at 2.43 Å [TiS₆ octahedron]", "Ti2": "6 S (2 at 2.43 and 4 at 2.48 Å) [TiS₆ octahedron]", "S1": "3 Ti at 2.43 Å", "S2": "3 Ti (1 at 2.43 and 2 at 2.48 Å) and 1 Np at 2.73 Å"}, "shortest_distances_of_other_pairs_Å": {"Ti–Ti": 3.47, "Np–Ti": 3.81}, "lowest_mixture_of_other_formulas": [{"formula": "Ti7S12", "space_group": "P-1", "share_of_atoms": 0.487, "formation_energy_eV_per_atom": -1.574, "structure_is_from": "the Materials Project"}, {"formula": "Ti2S3", "space_group": "Cc", "share_of_atoms": 0.321, "formation_energy_eV_per_atom": -1.641, "structure_is_by_analogy": true}, {"formula": "Np2S3", "space_group": "Pnma", "share_of_atoms": 0.192, "formation_energy_eV_per_atom": -2.181, "structure_is_from": "the Materials Project"}], "energy_above_that_mixture_meV_per_atom": 7}, "structure": {"cell": {"a": 6.933, "c": 19.474}, "sites": [["Np", "3a", 0, 0, 0], ["Ti", "3b", 0, 0, 0.5], ["Ti", "9d", 0.5, 0, 0.5], ["S", "6c", 0, 0, 0.2376], ["S", "18h", 0.1628, 0.8372, 0.5739]], "relaxed_in": "r²SCAN", "before_relaxation": {"source": "a calculated one from the Alexandria database", "left_out_as_compressed": true, "compared_with": "the relaxed cell, which is over 3% larger"}}, "notes_on_the_results": {"notes": ["Through its 6 S, Np shares edges with 6 Ti, and corners with 6 Ti. Through its 6 S, Ti1 shares edges with 6 Ti, and corners with 6 Np. Through its 6 S, Ti2 shares edges with 2 Np and 6 Ti.", "The formation energy is relative to α-Np, ω-Ti (lower in r²SCAN than its usual form) and orthorhombic S₈.", "The relaxed crystal is itself among the listed phases, one from Alexandria.", "In its magnetic order, a distortion strains the crystal by up to 0.4% and shifts atoms by up to 0.01 Å, which is averaged out in the structure that is given."]}, "run_times": {"relaxation_and_ground_state": ["The learned potential PET-OMat, first guess at the structure, which DFT may not use (13 atoms): 10 s on 4 vCPUs (AMD EPYC).", "r²SCAN single point, 6 runs (13 atoms, spin-polarised): from 36 s (4×4×4 k-mesh, light settings) to 68 s (50 k-points) on 4 vCPUs (Intel Xeon), summing to 4.9 min.", "r²SCAN single point, 6 runs (spin-polarised): from 21 s (26 atoms, 64 k-points, light settings) to 3.2 min (26 atoms, 192 k-points) on 16 vCPUs (Intel Xeon), summing to 7.4 min.", "r²SCAN relaxation, 4 runs (spin-polarised): from 1.8 min (13 atoms, 196 k-points, 5 steps) to 4.6 min (26 atoms, 72 k-points, 6 steps) on 16 vCPUs (Intel Xeon), summing to 14 min.", "r²SCAN single point with band energies (26 atoms, 192 k-points, bands at 141 k-points, spin-polarised): 2.8 min on 16 vCPUs (Intel Xeon).", "r²SCAN single point with density of states (26 atoms, 50 k-points, 400-point k-mesh for the density of states, spin-polarised): 1.7 min on 16 vCPUs (Intel Xeon).", "r²SCAN+SOC single point with density of states (26 atoms, 50 k-points, 400-point k-mesh for the density of states): 40 min on 16 vCPUs (Intel Xeon).", "Together these used 18 vCPU-hours."]}}